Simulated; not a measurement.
{"material": "amorphous Fe₅₁P₂₃Co₁₈B₈", "nominal_atomic_percent": {"B": 8.0, "Co": 18.0, "Fe": 51.0, "P": 23.0}, "how_its_cells_were_made": "The learned potential PET-OMat-S 1.0 cooled 4 melts of about 100 atoms (starting temperature 2400 to 2600 K) at 65 to 72 K/ps, with its pressure corrected to DFT's, to 45% of their starting temperature, and then to 300 K in a few ps. VASP, in r²SCAN at one k-point, with collinear spin from a ferromagnetic start, then relaxed each glass's atoms and volume at 0 K. So fast a quench leaves more disorder than a real glass has, and the composition may really crystallise or unmix.", "cell": "Number 2 of 3. One cell's values scatter about the glass's.", "atoms_in_the_cell": {"B": 8, "Co": 18, "Fe": 50, "P": 22}, "structure": {"method": "A learned potential's quench, relaxed in r²SCAN by VASP.", "cubic_cell_side_angstrom": 10.277, "positions_angstrom": {"B": [[6.0, 9.93, 6.07], [5.89, 9.01, 4.63], [2.25, 3.89, 9.08], [2.91, 10.26, 7.54], [1.93, 9.07, 1.64], [8.91, 3.79, 3.62], [1.19, 0.74, 7.55], [2.28, 2.18, 9.68]], "Co": [[8.1, 9.55, 10.21], [5.8, 6.13, 2.27], [1.31, 6.53, 5.96], [4.97, 6.84, 9.97], [4.87, 8.5, 2.81], [5.16, 7.71, 7.36], [9.13, 8.29, 1.91], [0.92, 7.16, 1.89], [9.39, 7.07, 10.16], [4.3, 4.27, 8.78], [2.04, 0.33, 5.84], [5.33, 3.41, 2.51], [1.98, 0.17, 9.34], [6.93, 1.17, 9.14], [0.08, 4.57, 2.46], [0.91, 5.55, 8.83], [9.35, 2.8, 5.54], [4.89, 0.13, 7.58]], "Fe": [[3.76, 9.35, 0.71], [2.85, 3.7, 4.66], [2.11, 1.06, 1.43], [7.17, 8.4, 3.25], [3.01, 10.05, 3.27], [6.13, 10.25, 1.39], [1.76, 7.87, 9.98], [5.39, 6.94, 4.73], [2.39, 4.42, 6.97], [6.91, 7.78, 0.93], [7.44, 7.49, 8.66], [5.98, 2.96, 0.11], [9.46, 5.33, 4.78], [3.43, 3.18, 0.84], [6.79, 3.71, 8.09], [3.05, 6.49, 8.17], [7.78, 3.79, 1.81], [7.48, 2.18, 3.67], [1.31, 8.67, 7.51], [6.92, 4.67, 4.01], [0.2, 9.59, 0.6], [8.75, 2.99, 9.73], [5.53, 0.61, 3.78], [5.22, 2.89, 5.0], [8.71, 5.16, 8.46], [2.95, 2.07, 7.76], [4.05, 9.21, 5.44], [7.57, 9.75, 7.61], [0.59, 9.74, 3.09], [7.16, 5.38, 0.01], [2.73, 5.56, 0.18], [9.82, 2.03, 2.05], [1.35, 1.82, 3.93], [0.96, 3.53, 0.31], [8.32, 0.09, 2.49], [2.8, 5.2, 2.6], [8.47, 6.11, 2.26], [2.71, 7.5, 3.9], [7.71, 0.01, 4.93], [7.35, 8.16, 5.94], [9.51, 8.05, 4.27], [4.24, 1.14, 9.84], [4.77, 5.0, 6.33], [9.39, 7.15, 7.02], [9.74, 9.71, 6.23], [6.72, 1.6, 6.47], [7.22, 5.78, 6.47], [5.79, 9.22, 9.43], [9.79, 0.52, 8.57], [0.34, 3.06, 7.97]], "P": [[1.05, 5.98, 3.8], [1.8, 3.25, 2.38], [4.38, 1.38, 1.88], [5.93, 5.78, 8.28], [10.25, 4.93, 6.77], [7.72, 6.61, 4.43], [9.58, 8.67, 8.71], [8.57, 2.02, 7.63], [4.63, 4.97, 3.95], [3.26, 7.35, 1.67], [9.58, 4.96, 0.41], [3.52, 1.41, 4.7], [5.15, 2.27, 8.06], [3.61, 8.78, 8.72], [4.92, 4.81, 0.74], [0.3, 1.53, 10.24], [7.34, 3.62, 5.83], [7.69, 1.64, 0.99], [1.35, 2.5, 6.09], [3.5, 6.92, 5.97], [9.55, 1.07, 4.2], [1.33, 8.71, 5.14]]}}, "density": {"method": "The volume that VASP's r²SCAN gave after the learned potential's quench.", "known_error": "Against 31 measured amorphous metals it was 3% high on average, and its root-mean-square error in a change was 9%.", "g_per_cm3": 7.07}}